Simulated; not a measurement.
{"formula": "Al2Se3", "space_group": "Cc", "property": "point defect", "of": {"defect": "Al vacancy", "site": ["Al", "4a", 0.1589, 0.4035, 0.4879]}, "method": {"name": "r²SCAN supercell at one k-point, searched from several starting structures in PBEsol, corrected for its size, and set against HSE06's band edges", "program": "VASP 6.6.1, with our DFT code for the band edges and the permittivity, and pydefect 0.10.1 for the correction"}, "notes": ["The remaining notes are on the crystal's structure and ground state.", "The gap in r²SCAN is typically 20 to 30% too narrow, by our tests."], "caution": "Some of these results are doubtful; see the notes after them.", "values": {"host_band_gap_eV": 2.89, "stable_charges": [2, 1, -1, -3], "further_charges_may_be_stable": true, "transition_levels": [{"charges": "+2/+1", "above_valence_band_eV": 0.07, "below_conduction_band_eV": 2.82}, {"charges": "+1/-1", "above_valence_band_eV": 0.31, "below_conduction_band_eV": 2.58}, {"charges": "-1/-3", "above_valence_band_eV": 1.27, "below_conduction_band_eV": 1.62}], "formation_energy_with_fermi_level_at_valence_band_top_eV": {"+3": 1.99, "+2": 1.57, "+1": 1.64, "0": 1.99, "-1": 2.26, "-2": 3.79, "-3": 4.8}, "formation_energy_with_fermi_level_in_mid_gap_eV": 0.47, "growth_for_these_energies": {"favours_the_defect": "most", "chemical_potentials_from_elements_at_0_K_eV": {"Al": -2.51}, "in_equilibrium_with": ["elemental Se"]}, "opposite_growth": {"chemical_potentials_from_elements_at_0_K_eV": {"Al": -0.19}, "in_equilibrium_with": ["solid Al₇Se₁₀ (structure by analogy)"], "adds_to_formation_energy_eV": 2.33}, "unpaired_electrons": {"+2": 1, "+1": 0, "-1": 0, "-3": 0}, "capture_of_a_carrier": {"charge_before": -2, "captures": "hole", "zero_phonon_line_eV": 1.53, "relaxation_energy_eV": 1.05, "mean_phonon_energy_meV": 9, "huang_rhys_factor": 122.6, "classical_barrier_to_nonradiative_capture_eV": 0.06, "emission_peak_if_radiative_eV": null, "emission_width_at_300_K_eV": null}}, "structure": {"cell": {"a": 11.824, "b": 6.78, "c": 7.392, "beta": 121.09}, "sites": [["Al", "4a", 0, 0.0657, 0], ["Al", "4a", 0.1589, 0.4035, 0.4879], ["Se", "4a", 0.0292, 0.4139, 0.1035], ["Se", "4a", 0.2021, 0.0889, 0.6288], ["Se", "4a", 0.3628, 0.4112, 0.1152]], "relaxed_in": "r²SCAN", "starting_structure": "a measured one from the Crystallography Open Database"}, "ground_state": {"method": "r²SCAN", "program": "our DFT code", "energy_above_hull_meV_per_atom": 0, "magnetic_order": "none"}, "notes_on_the_results": {"notes": ["Charges from +3 to −3 were calculated, in a supercell of 50 atoms whose images lie 10.2 Å apart. There, at one mean-value k-point, away from Γ, VASP relaxed 51 defect structures with PBEsol, and then, with r²SCAN, the best at each charge that the defect held. A relaxation stops, often at its first step in the second functional, once it is predicted to gain under 4 meV more in the first or 8 meV in the second, and that gain is counted. One that runs out of steps may have up to 50 meV left. The size correction (after Kumagai and Oba) uses a static permittivity of 7.2 to 10.3 by axis. Of two sites it is on the one that is lowest at a charge of −3, by 0.94 eV in PBEsol. Its other charges were started only there, and on another site its levels may differ.", "Aligned by the mean electrostatic potential, HSE06's valence-band top lies 0.35 eV below r²SCAN's, and its conduction-band bottom 0.03 eV above r²SCAN's, whose gap is 2.51 eV with the supercell's settings. Unless it is said below, a deep level stays put while those edges move, so its depth changes by that edge's shift.", "The level (+1/−1) takes more than one electron at once, but there the charge 0 lies 0.04 eV higher, so near that a negative U isn't shown. The level (−1/−3) takes more than one electron at once (negative U), and there the charge −2 lies 0.26 eV higher.", "At a charge of −3, one Al atom nearby moves 1.3 Å, to lie between two empty sites, and then has 4 Se at 2.35 to 2.51 Å. At a charge of −1, one Se atom nearby moves 1.0 Å away from the site, and then has 1 Al at 2.37 Å and 1 Se at 2.40 Å, while one other Se atom moves 0.5 Å towards the site. At a charge of +1, one Se atom nearby moves 3.1 Å, into the empty site, and then has 3 Se at 2.37 to 2.75 Å. At a charge of +2, with one unpaired electron and 80% of the atoms' spin on three Se, one Se atom nearby moves 2.6 Å, into the empty site, and then has 3 Se at 2.32 to 2.68 Å.", "At a charge of −2 the defect can capture a hole from the valence-band top, which frees 1.53 eV. The atoms then move, by 13.9 amu^½ Å in mass-weighted distance, and give 1.05 eV to phonons, so the emission peaks at 0.48 eV. Of that relaxation, 0.02 eV is the correction for the cell's size, mostly for the ions' polarisation beyond it. The motion and its forces are only those within the cell. By the forces that set off that motion, the phonons' mean energy is 9 meV, and so the Huang–Rhys factor is 123. That makes the band 0.22 eV wide at half its height in the cold, and 0.55 eV at 300 K. The two states' parabolas cross 0.06 eV up, which is the classical barrier to capture without light. Any error in HSE06's gap passes into these energies. This capture is at the level (−1/−2), 1.53 eV above the valence-band top and 1.36 eV below the conduction-band bottom. That isn't among the levels above, since the state at a charge of −2 misses being stable by 0.26 eV where it comes nearest. In that state, with one unpaired electron and 66% of the atoms' spin on one Se, its 4 nearest Se (at first 2.31 to 2.44 Å away) move by up to 0.3 Å inwards. Stiff modes rule the phonons' mean energy, so the Huang–Rhys factor is a lower bound. By these energies so much of what the capture frees goes to phonons that it would hardly give light, so its peak and width are only for information. In our tests in GaN, this method's emission peaks were 0.15 to 0.9 eV too low.", "At a charge of −1 at least one starting structure didn't settle, or rearranged the whole cell, and is left out. At a charge of −1 or above, the vacancy's holes can bond the anions around it in many ways. So further starting structures brought those anions together, or moved one towards the empty site. The most promising new structures, if any, were also relaxed in r²SCAN, and count where it finds them clearly lower. A still lower one isn't ruled out. That near the valence-band top, and at so high a charge, (+2/+1) may not lie in the gap at all, given the error of the correction for the cell's size.", "With the Fermi level less than 1.29 eV below the conduction-band bottom its energy is below zero, so it would form until it had pushed the Fermi level back.", "At a charge of +3, where it isn't stable, the last carriers may be the band's own, which only so small a cell holds near the defect. The size correction reaches 2.3 eV, so the energy at a charge of −3 is less sure. The level (+2/+1) lies inside r²SCAN's own valence band, and would leave the gap if it moved with that edge to HSE06's. At a charge of +1 and +2 it has in effect become Se on Al's site beside a vacancy of Se. No barrier to that change was calculated, so a plain vacancy may persist, with other levels. Only the nearest neighbours are listed, so longer bonds may be left out. HSE06 often makes so wide a gap too narrow, by a few tenths of an eV or, in the widest, by over 2 eV, so levels may lie further from one edge or both than is given, and one just inside the true gap may be missed. The edges' error also passes into the formation energies of charged states, and of those with a shallow or localised carrier."], "on_the_method": {"known_error": "This sort of defect wasn't checked systematically, but donors' levels deeper than 0.1 eV were 0.4 eV from measured ones on average, and anion vacancies' 0.6 eV; formation energies were 0.5 eV off for Schottky and Frenkel pairs, nearly all in halides, and a like calculation of neutral oxygen vacancies was 0.8 eV off."}}, "run_times": {"this_property": ["Our DFT code, r²SCAN single point (10 atoms, 36 k-points): 8 s on 4 vCPUs (AMD EPYC).", "Our DFT code, HSE06 single point with band energies (10 atoms, 36 k-points, bands at 5 k-points): 94 s on 16 vCPUs (AMD EPYC).", "Our DFT code, r²SCAN single point with band energies (10 atoms, 75 k-points, bands at 4 k-points): 13 s on 4 vCPUs (AMD EPYC).", "Our DFT code, r²SCAN DFPT Γ-point phonons, permittivity and Born charges with their ground state (10 atoms, 60 k-points, further k-points of its own for the field's response): 46 s on 16 vCPUs (AMD EPYC).", "pydefect, finite-size charge corrections, 59 runs: 2 to 3 s each on 4 vCPUs, summing to 2.3 min.", "Its runs, timed or not, include those on the perfect crystal, and any on an element, but not those behind its hull of competing phases."]}}